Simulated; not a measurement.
{"formula": "MgZrZn11", "space_group": "C2/m", "property": "Bader charges", "method": {"name": "r²SCAN, with Bader's analysis of the density", "program": "our DFT code", "known_error": "In our tests on over 100 crystals, our DFT code's and VASP's mean charges of an element differed by 0.01 e in the median, and by about 0.3 e at most, in perchlorates, where our DFT code's match a calculation with all the electrons."}, "notes": ["Sites are numbered by element in the order of the structure's list, and are given only where an element's atoms differ by 0.05 e or more.", "A Bader charge is not an oxidation state: in a salt it's usually smaller, and in an alloy it also counts how the atoms share the space.", "Our own script averages the atoms' charges, and gives any maximum of the density on a bond between two like atoms of a non-metal or metalloid to those atoms.", "Electrons between the atoms, as in an electride, count as an atom's unless the density has a maximum there."], "structure": {"cell": {"a": 5.282, "b": 12.028, "c": 6.7, "beta": 112.96}, "sites": [["Mg", "2a", 0, 0, 0], ["Zr", "2c", 0, 0, 0.5], ["Zn", "2b", 0, 0.5, 0], ["Zn", "4f", 0.25, 0.25, 0.5], ["Zn", "8j", 0.0988, 0.3935, 0.7082], ["Zn", "8j", 0.1872, 0.1793, 0.8466]], "relaxed_in": "r²SCAN", "starting_structure": "a calculated one from the Alexandria database"}, "values": {"mean_charges_e": {"Mg": 1.56, "Zr": 1.38, "Zn": -0.27}, "charges_of_unlike_sites_e": {"Zn1": -0.4, "Zn2": -0.14, "Zn3": -0.34, "Zn4": -0.23}, "mean_basin_volumes_Å3": {"Mg": 5.4, "Zr": 17.3, "Zn": 15.8}}, "ground_state": {"method": "r²SCAN", "program": "our DFT code", "energy_above_hull_meV_per_atom": 58, "magnetic_order": "none"}, "run_times": {"this_property": ["Our DFT code, r²SCAN single point with Bader charges (13 atoms, 450 k-points): 24 s on 16 vCPUs (AMD EPYC)."]}}